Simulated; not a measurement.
{"formula": "C26H20N2S6", "space_group": "P-1", "property": "relaxed structure and formation energy", "method": {"name": "r²SCAN+rVV10", "program": "dft", "known_error": "On molecular and organic crystals with hydrogen in our tests, none with a Hubbard U, it put 14 formation energies 0.1 eV per atom below their measured enthalpies, and made volumes 5% too small, on average. Its competing phases and elements may have used any of our builds. Put on one zero, their energies agreed within 0.13 meV per atom in nine of ten, but about one magnetic run in fifty ended in another state."}, "notes": ["The hull is built from a list of measured and predicted phases of these elements, in the same method. Most of those were relaxed by a learned potential and then loosely by DFT, which in a few left the potential's cell as it was.", "The formation energy leaves out zero-point energy, which matters with so much hydrogen.", "The cohesive energy is relative to free atoms, and not to free molecules.", "An organic compound can lie far above the hull and still keep, since its bonds change only over high barriers.", "The groups are judged by their atoms' distances, and leave out bonds to metals.", "A label such as C1 counts that element's sites, in the structure's order.", "The formation energy is relative to graphite, H₂ molecules, N₂ molecules and orthorhombic S₈.", "Our list of phases has no other structure of this formula, so none was compared."], "caution": "Some of these results are doubtful; see the notes after them.", "structure": {"cell": {"a": 7.348, "b": 7.725, "c": 11.104, "alpha": 72.36, "beta": 74.05, "gamma": 88.53}, "sites": [["C", "2i", 0.005, 0.4615, 0.0635], ["C", "2i", 0.0704, 0.8883, 0.2224], ["C", "2i", 0.0779, 0.0607, 0.9576], ["C", "2i", 0.0831, 0.1488, 0.8238], ["C", "2i", 0.0809, 0.3576, 0.2785], ["C", "2i", 0.1394, 0.6642, 0.8324], ["C", "2i", 0.2028, 0.8522, 0.5973], ["C", "2i", 0.2196, 0.0056, 0.141], ["C", "2i", 0.2292, 0.0945, 0.006], ["C", "2i", 0.2383, 0.2689, 0.7422], ["C", "2i", 0.3431, 0.7641, 0.5091], ["C", "2i", 0.3825, 0.2139, 0.92], ["C", "2i", 0.3865, 0.3, 0.7899], ["H", "2i", 0.0648, 0.8202, 0.3246], ["H", "2i", 0.1041, 0.9282, 0.547], ["H", "2i", 0.2416, 0.3374, 0.6405], ["H", "2i", 0.2746, 0.944, 0.6298], ["H", "2i", 0.27, 0.6704, 0.4787], ["H", "2i", 0.3357, 0.0322, 0.1771], ["H", "2i", 0.422, 0.8698, 0.4205], ["H", "2i", 0.444, 0.6905, 0.5589], ["H", "2i", 0.4984, 0.2389, 0.9567], ["H", "2i", 0.506, 0.3935, 0.7257], ["N", "2i", 0.0873, 0.7187, 0.7169], ["S", "2i", 0.1759, 0.3251, 0.401], ["S", "2i", 0.1927, 0.5012, 0.1205], ["S", "2i", 0.34, 0.7342, 0.8471]], "relaxed_in": "r²SCAN+rVV10", "before_relaxation": {"source": "a measured one from the Crystallography Open Database", "space_group": "P-1", "cell": {"a": 7.457, "b": 7.942, "c": 11.259, "alpha": 71.93, "beta": 74.01, "gamma": 89.57}, "sites": [["C", "2i", 0.005, 0.4621, 0.0625], ["C", "2i", 0.0738, 0.8928, 0.2175], ["C", "2i", 0.0767, 0.0617, 0.9569], ["C", "2i", 0.0791, 0.1475, 0.8253], ["C", "2i", 0.08, 0.3592, 0.2751], ["C", "2i", 0.1388, 0.6666, 0.8333], ["C", "2i", 0.2003, 0.8531, 0.5998], ["C", "2i", 0.2186, 0.0097, 0.136], ["C", "2i", 0.2267, 0.0975, 0.0027], ["C", "2i", 0.2324, 0.2682, 0.7433], ["C", "2i", 0.3405, 0.7717, 0.5133], ["C", "2i", 0.3763, 0.219, 0.9158], ["C", "2i", 0.3782, 0.3012, 0.7887], ["H", "2i", 0.0734, 0.8371, 0.3035], ["H", "2i", 0.1183, 0.9186, 0.5517], ["H", "2i", 0.236, 0.3269, 0.6571], ["H", "2i", 0.2663, 0.9367, 0.6235], ["H", "2i", 0.2757, 0.6907, 0.4882], ["H", "2i", 0.3155, 0.0339, 0.167], ["H", "2i", 0.4114, 0.8639, 0.4368], ["H", "2i", 0.4236, 0.7088, 0.56], ["H", "2i", 0.4754, 0.2442, 0.9445], ["H", "2i", 0.4794, 0.3804, 0.7322], ["N", "2i", 0.0867, 0.7185, 0.7192], ["S", "2i", 0.1742, 0.3274, 0.3947], ["S", "2i", 0.1894, 0.503, 0.1192], ["S", "2i", 0.3338, 0.7392, 0.8469]]}}, "values": {"formation_energy_eV_per_atom": 0.006, "energy_above_hull_meV_per_atom": 161, "cohesive_energy_eV_per_atom": 5.09, "band_gap_eV": 0.65, "gap_is_direct": true, "least_direct_gap_eV": 0.65, "density_g_per_cm3": 1.59, "volume_Å3_per_atom": 10.67, "magnetic_order": "none", "covalent_groups_of_non_metals_per_formula_unit": {"C10H10N2S6": 1, "C16H10": 1}, "dimensions_of_bonding": 0, "is_polar": false, "nearest_neighbours_Å": {"C–H": 1.08, "C–C": 1.36, "C–N": 1.36, "C–S": 1.65}, "neighbours": {"C1": "2 C at 1.38 and 1.45 Å (125° apart) and 1 S at 1.74 Å", "C2, C8, C10, C12 and C13": "1 H at 1.08 to 1.09 Å and 2 C at 1.36 to 1.43 Å (C–C–C 121°)", "C3, C4 and C9": "3 C at 1.40 to 1.43 Å", "C5": "1 N at 1.36 Å and 2 S at 1.65 and 1.75 Å", "C6": "1 N at 1.38 Å, 1 C at 1.45 Å (N–C–C 111°) and 1 S at 1.65 Å", "C7": "2 H at 1.09 Å (109° apart), 1 N at 1.46 Å and 1 C at 1.52 Å (N–C–C 113°)", "C11": "3 H at 1.09 Å and 1 C at 1.52 Å", "H1, H2, H3, H4, H5, H6, H7, H8, H9 and H10": "1 C at 1.08 to 1.09 Å", "N": "3 C (1 at 1.36, 1 at 1.38 and 1 at 1.46 Å)", "S1 and S3": "1 C at 1.65 Å", "S2": "2 C at 1.74 and 1.75 Å (91° apart)"}, "lowest_mixture_of_other_formulas": [{"formula": "C", "share_of_atoms": 0.426}, {"formula": "CH4", "space_group": "I-43m", "share_of_atoms": 0.278, "formation_energy_eV_per_atom": -0.258, "structure_is_from": "the Materials Project"}, {"formula": "(NH4)2S5", "space_group": "P2_1/c", "share_of_atoms": 0.278, "formation_energy_eV_per_atom": -0.3, "structure_is_from": "the Materials Project"}, {"formula": "S", "share_of_atoms": 0.018}], "energy_above_that_mixture_meV_per_atom": 161}, "measured": ["Measured at 298 K: a = 7.457 Å, b = 7.942 Å, c = 11.259 Å, α = 71.93°, β = 74.01° and γ = 89.57° (Fan et al., CrystEngComm, 2019; COD 7233013). The relaxed volume is 5.1% smaller. In the measured cell, the relaxed fractional coordinates put every atom but H within 0.09 Å of its measured place, and every H within 0.25 Å. A measured place of H is often rough, above all where it was found with X-rays, which hardly see H and put it too near the atom that it is bonded to."], "notes_on_the_results": {"notes": ["DFT reaches this structure both by itself and after a learned potential has taken the relaxation's first steps. No distortion of lower symmetry was looked for, except any that an order of spins or orbitals brings, so the crystal may be unstable against one.", "With a gap as narrow as this crystal's, r²SCAN+rVV10 can put the wrong valley lowest, as it does in Ge.", "Its volume ends 5% smaller than in the measured structure from which it began. The calculation leaves out thermal and zero-point expansion.", "The strongest bonds, judged by their lengths, form separate C₁₀H₁₀N₂S₆ and C₁₆H₁₀ groups, and the shortest contact between those is H–H at 2.18 Å. That joins two of one kind of part, and not parts of different kinds. Between atoms other than H it is C–C at 3.35 Å.", "No moments survive from a start with parallel spins.", "The band gap is direct, at the zone-boundary point k = (0, 0.5, 0). Here k is in the reciprocal axes of the conventional cell.", "In our tests on crystals of molecules, so narrow a gap in r²SCAN+rVV10 was typically 25 to 40% narrower than HSE06's, which may itself be too narrow."]}, "run_times": {"relaxation_and_ground_state": ["The learned potential PET-MAD, first guess at the structure, which DFT may not use (54 atoms): 42 s on 4 vCPUs (AMD EPYC).", "r²SCAN+rVV10 single point, 2 runs (54 atoms, 18 k-points, spin-polarised): 14 to 16 s each on 16 vCPUs (AMD EPYC).", "r²SCAN+rVV10 relaxation, 5 runs (54 atoms): from 20 s (48 k-points, 2 steps) to 37 s (36 k-points, 12 steps) on 16 vCPUs (AMD EPYC), summing to 2.2 min.", "r²SCAN+rVV10 single point with band energies, 2 runs (54 atoms, 48 k-points): 14 s (bands at 7 k-points) and 34 s (bands at 154 k-points) on 16 vCPUs (AMD EPYC).", "Together these used 59 vCPU-minutes."]}}